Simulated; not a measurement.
{"formula": "La3Bi2Sb", "space_group": "Immm", "property": "orbital make-up of the electronic states", "method": {"name": "r²SCAN+rVV10, with Löwdin's projections of the states", "program": "our DFT code", "known_error": "In our tests on 61 crystals, our DFT code and VASP agreed within 0.05 eV on a centre and 1 point on a share nine times in ten, but another choice of orbitals often changes a share by 10 to 60% of itself, and typically moves a centre by 0.1 eV, or by 0.3 for an early metal's d and 0.7 for a metal's p."}, "notes": ["Our DFT code projects the states on free atoms' orbitals, made orthogonal by Löwdin's method, and our own script averages over energy, so counts and shares are approximate.", "A shell's centre is the mean energy of the middle 80% of its filled states, over all its element's atoms, and its marks are the means around their 10% and 90% points. Its count includes its share of the bonds, so a formally empty shell has one too.", "Energies are from the Fermi level, and states are counted down to −12 eV, or −17 for La 5d, Bi 6s, Bi 6p, Sb 5s and Sb 5p. A shell may have gaps between its marks, so its centre is a mean and needn't be a level. Weight in a distant band can pull a mark far out, and the centre too.", "Densities of states are of both spins, and are converged to about 5%, except beside narrow peaks and in dips. Those at the Fermi level are averaged over about 0.1 eV, so beside a steep edge they take in its tail.", "The rest of the states lies in shells that aren't named, such as most elements' outer s, or in no orbital, as between the atoms. Most metals' empty p shells aren't projected on, so their neighbours' counts and shares take in part of that weight.", "The d shell of La is wide enough to take in part of the neighbours' states, so its weight in the filled states and at the Fermi level can be too high.", "The f shell of La is empty in the free atom, so its count is mixed in from other states, and its weight in the filled states and at the Fermi level depends much on the projection.", "These states are calculated without spin–orbit coupling, which would split Bi 6p and Sb 5p."], "values": {"filled_shells": {"La 5d": {"electrons_per_atom": 1.9, "centre_eV": null, "lower_mark_eV": null, "upper_mark_eV": -0.9}, "La 4f": {"electrons_per_atom": 0.2, "centre_eV": -1.15, "lower_mark_eV": -3.4, "upper_mark_eV": -0.4}, "Bi 6s": {"electrons_per_atom": 1.6, "centre_eV": -10.17, "lower_mark_eV": -10.4, "upper_mark_eV": -9.9}, "Bi 6p": {"electrons_per_atom": 3.7, "centre_eV": -1.63, "lower_mark_eV": -2.7, "upper_mark_eV": -0.8}, "Sb 5s": {"electrons_per_atom": 1.5, "centre_eV": -8.57, "lower_mark_eV": -8.7, "upper_mark_eV": -8.4}, "Sb 5p": {"electrons_per_atom": 3.8, "centre_eV": -1.76, "lower_mark_eV": -2.7, "upper_mark_eV": -0.9}}, "states_at_the_fermi_level_per_eV_per_atom": 0.078, "mean_states_per_eV_per_atom_in_ranges_from_the_fermi_level": {"−1.5 to 0 eV": 0.78, "−0.3 to 0 eV": 0.088, "0 to 0.3 eV": 0.082, "0 to 1.5 eV": 0.38}, "shares_at_the_fermi_level_percent": {"La 5d": 45, "Bi 6p": 29, "La 4f": 12, "Sb 5p": 12, "the rest": 2}, "states_at_the_fermi_level_per_eV_per_atom_of_its_element": {"La 5d": 0.071, "La 4f": 0.019, "Bi 6s": 0.0, "Bi 6p": 0.067, "Sb 5s": 0.0, "Sb 5p": 0.054}}, "structure": {"cell": {"a": 4.662, "b": 6.595, "c": 13.988}, "sites": [["La", "2a", 0, 0, 0], ["La", "4i", 0, 0, 0.336], ["Bi", "4j", 0.5, 0, 0.1674], ["Sb", "2d", 0.5, 0, 0.5]], "relaxed_in": "r²SCAN+rVV10", "starting_structure": "a calculated one from the Alexandria database"}, "ground_state": {"method": "r²SCAN+rVV10", "program": "our DFT code", "energy_above_hull_meV_per_atom": 1, "magnetic_order": "none"}, "notes_on_the_results": {"notes": ["Part of La 5d lies far down, among the s bands, which pull its lower mark down to −6.9 eV, and can pull its centre too, which comes out at −1.92 eV, so neither is given as a value.", "Within 1.5 eV of the Fermi level the density of states, per eV and atom and averaged over about 0.1 eV, is highest (2.27) at the lower end of that range. Within 1.5 eV of the Fermi level it is lowest (0.065) at +0.05 eV.", "The remaining notes are on the crystal's structure and ground state.", "Spin–orbit coupling takes the ground state's density of states at the Fermi level from 0.08 to 0.14 per eV per atom."]}, "run_times": {"this_property": ["Our DFT code, r²SCAN+rVV10 single point with density of states (6 atoms, 8×8×8 k-mesh, 15×15×15 k-mesh for the density of states): 44 s on 16 vCPUs (AMD EPYC)."]}}